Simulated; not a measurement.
{"formula": "ZnInGeAs3", "space_group": "Cm", "property": "effective masses", "method": {"name": "HSE06 with spin–orbit coupling and without phonons, as the bare bands' conductivity masses, averaged over each edge's carriers at 300 K", "program": "dft"}, "notes": ["Coordinates of k are in the reciprocal axes of the conventional cell."], "caution": "Some of these results are doubtful; see the notes after them.", "values": {"electron_mass_mₑ": 0.044, "electron_mass_in_the_lightest_direction_mₑ": 0.034, "electron_mass_in_the_heaviest_direction_mₑ": 0.065, "electron_density_of_states_mass_mₑ": 0.038, "effective_density_of_conduction_states_at_300_K_per_cm3": 1.9e+17, "hole_mass_mₑ": 0.2, "hole_mass_in_the_lightest_direction_mₑ": 0.085, "hole_mass_in_the_heaviest_direction_mₑ": 1.7, "hole_density_of_states_mass_mₑ": 0.28, "effective_density_of_valence_states_at_300_K_per_cm3": 3.8e+18}, "structure": {"cell": {"a": 13.532, "b": 4.081, "c": 5.804, "beta": 115.28}, "sites": [["Zn", "2a", 0, 0, 0], ["In", "2a", 0.3321, 0, 0.3174], ["Ge", "2a", 0.6621, 0, 0.6375], ["As", "2a", 0.1545, 0, 0.8794], ["As", "2a", 0.5065, 0, 0.2292], ["As", "2a", 0.8329, 0, 0.5984]], "relaxed_in": "r²SCAN+rVV10", "starting_structure": "a calculated one from the Alexandria database"}, "ground_state": {"method": "r²SCAN+rVV10", "program": "dft", "energy_above_hull_meV_per_atom": 26, "magnetic_order": "none"}, "notes_on_the_results": {"notes": ["Electrons at 300 K, from the DFT code's levels in HSE06, with spin–orbit coupling. The sums are on a k-mesh of 358,400 points, which is filled where there are carriers. HSE06's levels were found at 615 distinct points, and give a gap of 0.25 eV. The electrons lie in one valley at Γ. Another minimum is 0.19 eV further from the gap, in two valleys near k = (1.3, 0, −0.32).", "Over all their valleys, the conductivity mass is 0.034 mₑ along b, 0.043 at 17° from c and 0.065 at 17° from the normal to the bc plane, with a harmonic mean of 0.044. The density-of-states mass is 0.038 mₑ, and so the complexity factor is 0.8, which is that mass over the conductivity mass's harmonic mean in all three directions, both unrounded, to the power 3/2. Among the calculated states within 0.1 eV of the edge and the valleys within 0.2 eV, the next band lies at least 1.55 eV higher at the same wavevector.", "HSE06 can misplace one valley against another by 0.1 eV. The assured values, the least that are left with any one moved that far, though none beyond 0.2 eV is moved towards the edge, are 0.038 mₑ for the density-of-states mass and 0.8 for the complexity factor. With such a move either way, of the farther valleys too, or with none, the conductivity mass is estimated at 0.033 to 0.050 mₑ in whichever direction is then lightest, and 0.064 to 0.10 in the heaviest.", "The least direct gap is only 0.25 eV. Light masses often go nearly as that gap, and then share HSE06's error in it. Their mean at 300 K can be well above the mass at the edge itself.", "Holes at 300 K, from the DFT code's levels in HSE06, with spin–orbit coupling. The sums are on a k-mesh of 110,592 points, which is filled where there are carriers. HSE06's levels were found at 858 distinct points, and give a gap of 0.25 eV. The holes lie in one valley at Γ.", "Over all their valleys, the conductivity mass is 0.085 mₑ along b, 0.39 at 4° from c and 1.75 at 4° from the normal to the bc plane, with a harmonic mean of 0.20. The density-of-states mass is 0.28 mₑ, and so the complexity factor is 1.7, which is that mass over the conductivity mass's harmonic mean in all three directions, both unrounded, to the power 3/2. Among the calculated states within 0.1 eV of the edge, the next band lies at least 0.12 eV lower at the same wavevector.", "The remaining notes are on the crystal's structure and ground state.", "The ground state's bands, in r²SCAN+rVV10, touch or overlap only slightly, and that functional can close a real gap."], "on_the_method": {"known_error": "We have no test on so narrow a gap, and in our tests on 15 crystals without moments and with gaps over 1 eV, HSE06's electron masses were typically 10% from the measured ones, while holes' are less sure."}}, "run_times": {"this_property": ["HSE06 single point with band energies, 4 runs (6 atoms, 135 k-points): from 61 s (bands at 4 k-points) to 4.7 min (bands at 6 k-points) on 16 vCPUs, summing to 10 min.", "r²SCAN single point with band energies, 2 runs (6 atoms, 48 k-points, bands at 126 k-points): 25 to 27 s each on 4 vCPUs (Intel Xeon).", "HSE06+SOC single point with band energies, 89 runs (6 atoms, 48 k-points): from 1.9 min (bands at 1 k-point) to 25 min (bands at 19 k-points) on 16 vCPUs, summing to 15 h.", "Together these used 250 vCPU-hours."]}}